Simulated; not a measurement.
{"material": "amorphous ZrO₂", "defect": "Br in place of O", "method": "These results are calculated by density functional theory, in the hybrid HSE06 unless a key names another functional. The film is modelled by 6 periodic cells, with no surface, which were chosen from 12 for a low energy and a wide gap. First the learned potential PET-MAD-S 1.6 quenched them from the melt at about 70 K/ps, with springs to keep hot anions from pairing. r²SCAN then aged each by keeping whichever of over 100 local disturbances lowered it, and r²SCAN+rVV10 relaxed it to zero stress. Plain r²SCAN then relaxed its atoms once more. Each site is a random O atom of a cell. The film only relaxes about the defect, and isn't melted or annealed with it, so an impurity that was there during growth may be bonded otherwise. Our plane-wave PAW DFT code relaxed each charge at fixed volume and spin, first in r²SCAN (500 eV) from distorted starts and from the neighbouring charges' structures, and then in HSE06 (450 eV) from the best of those, at Γ. Spin–orbit coupling and zero-point motion are left out. Charged cells have Kumagai and Oba's correction, and vertical levels that of Gake et al., both in our own code, with the film's dielectric constants from perturbation theory in r²SCAN, at Γ in one to three of its cells.", "known_error": "In our tests, mostly on vacancies, H and main-group guests in oxides and nitrides, a site's thermodynamic level in HSE06 moved by 0.05 eV in VASP at the same structures (root mean square), by 0.2 in a cell four times as large, and by 0.2 with 60% more starts, which moved a mean of six sites by 0.1. Most hardly moved, and a few by 1 eV or more. Those starts moved HSE06's vertical levels by 0.4 eV, and formation energies in both HSE06 and r²SCAN by 0.2, apart from two sites in Si₃N₄. Where we compared them, HSE06's gaps of such cells lay from about 1.5 eV under measured ones (SiO₂ and AlN) to about 1 over (Nb₂O₅), so whether a level near an edge is in a real film's gap isn't settled.", "check_against_measurements": "In HSE06, eleven vertical levels in amorphous oxides were 0.9 eV from measured absorption, photoemission and detrapping energies (root mean square), which misses our bar of 0.6, though an absorption also has the attraction that these leave out. The error in a change was 1.2 eV, against 2.1 for predicting none. HSE06's thermodynamic levels in two silicate glasses failed against redox potentials in melts: under 80% of pairs were in order, and changes were worse than predicting none. A melt compensates each charge and these cells don't, and the errors follow the defect's charge, by about 1 eV for each unit.", "definitions": "A level is the Fermi level at which two relaxed charges are equal in energy, whatever barrier lies between them. A vertical level keeps the atoms of its first charge, and has no attraction between electron and hole. Each method's edges are its own highest filled and lowest empty levels of the same cell with nothing added. They can be tail states, and they and the film's own traps can lie on the miscoordinated atoms that a fast quench leaves. U is the level at which a charge gains an electron less that at which it loses one. It is given only at sites where every carrier is on or beside the defect, so its mean needn't be the difference of the mean levels. A carrier counts as spread if under about half of it lies in a sphere of 15 atoms' volume. So small a cell can't hold a shallow, hydrogen-like state. A state with no unpaired electron is spin-restricted. Each method has its own state of each charge, which is the lowest that it found, except that one with a spread carrier has to be 0.7 eV lower to count, and one with a carrier trapped elsewhere 0.5 eV. Charges that weren't tried can be lower, as the film itself can trap further carriers. A bond is any contact within 0.45 Å of the covalent radii's sum that no third atom bridges at over 80°. Formation energies have the Fermi level at the method's own valence edge, and exchange atoms with solid Br₂ and O₂ molecules. They leave out what the glass itself gained, where undoing the defect shows a gain.", "charges_tried": ["+1", "0", "−1"], "sites": 6, "levels": [{"charges": "+1/0", "above_valence_edge_in_hse06_ev": {"mean": 4.54, "standard_deviation": 0.3, "sites": 6}, "below_conduction_edge_in_hse06_ev": {"mean": 0.67, "standard_deviation": 0.27, "sites": 6}, "above_valence_edge_by_site_in_hse06_ev": [4.53, 4.98, 4.63, 4.34, 4.66, 4.09], "above_valence_edge_where_all_carriers_are_on_or_beside_the_defect_in_hse06_ev": {"mean": 4.62, "standard_deviation": 0.27, "sites": 4}, "above_valence_edge_in_r2scan_ev": {"mean": 3.65, "standard_deviation": 0.33, "sites": 6}, "notes_on_hse06": ["At 4 of the 6 sites the spin changes on the atoms beside the Br, and hardly on the Br itself.", "At 2 of the 6 sites a carrier lies mainly on the film's atoms beyond the defect's first neighbours at charge 0, in a trap that the film has anyway or that the defect made."]}, {"charges": "0/−1", "above_valence_edge_in_hse06_ev": {"mean": 4.49, "standard_deviation": 0.49, "sites": 6}, "below_conduction_edge_in_hse06_ev": {"mean": 0.72, "standard_deviation": 0.43, "sites": 6}, "above_valence_edge_by_site_in_hse06_ev": [4.8, 5.08, 4.01, 4.27, 4.86, 3.9], "above_valence_edge_where_all_carriers_are_on_or_beside_the_defect_in_hse06_ev": {"mean": 4.45, "standard_deviation": 0.56, "sites": 3}, "above_valence_edge_in_r2scan_ev": {"mean": 3.66, "standard_deviation": 0.32, "sites": 6}, "notes_on_hse06": ["At 3 of the 6 sites the spin changes on the atoms beside the Br, and hardly on the Br itself.", "At 2 of the 6 sites a carrier lies mainly on the film's atoms beyond the defect's first neighbours at charge 0 and −1, in a trap that the film has anyway or that the defect made.", "At 1 of the 6 sites a carrier lies mainly on the film's atoms beyond the defect's first neighbours at charge −1, in a trap that the film has anyway or that the defect made."]}, {"charges": "+1/−1", "above_valence_edge_in_hse06_ev": {"mean": 4.51, "standard_deviation": 0.37, "sites": 6}, "below_conduction_edge_in_hse06_ev": {"mean": 0.7, "standard_deviation": 0.32, "sites": 6}, "above_valence_edge_by_site_in_hse06_ev": [4.67, 5.03, 4.32, 4.3, 4.76, 4.0], "above_valence_edge_where_all_carriers_are_on_or_beside_the_defect_in_hse06_ev": {"mean": 4.55, "standard_deviation": 0.41, "sites": 3}, "above_valence_edge_in_r2scan_ev": {"mean": 3.65, "standard_deviation": 0.3, "sites": 6}, "notes_on_hse06": ["At 3 of the 6 sites a carrier lies mainly on the film's atoms beyond the defect's first neighbours at charge −1, in a trap that the film has anyway or that the defect made."]}], "vertical_levels": [{"from_charge": "0", "to_charge": "+1", "above_valence_edge_in_hse06_ev": {"mean": 3.63, "standard_deviation": 0.38, "sites": 4}, "below_conduction_edge_in_hse06_ev": {"mean": 1.56, "standard_deviation": 0.28, "sites": 4}, "above_valence_edge_by_site_in_hse06_ev": [3.43, 4.14, 3.68, 3.25, null, null], "notes_on_hse06": ["At 2 of the 6 sites there is no value, as a carrier lay away from the defect, the orbital nearest the gap wasn't the defect's, the changed state wasn't found on it, or a calculation failed. The mean leaves such sites out."]}, {"from_charge": "−1", "to_charge": "0", "above_valence_edge_in_hse06_ev": {"mean": 3.87, "standard_deviation": 0.78, "sites": 2}, "below_conduction_edge_in_hse06_ev": {"mean": 1.38, "standard_deviation": 0.63, "sites": 2}, "above_valence_edge_by_site_in_hse06_ev": [null, 4.42, 3.32, null, null, null], "notes_on_hse06": ["At 4 of the 6 sites there is no value, as a carrier lay away from the defect, the orbital nearest the gap wasn't the defect's, the changed state wasn't found on it, or a calculation failed. The mean leaves such sites out."]}], "u_by_charge_in_hse06_ev": {"0": {"mean": -0.2, "standard_deviation": 0.38, "sites": 3}}, "states_in_hse06": [{"charge": "+1", "sites_where_it_is_the_lowest_of_the_charges_tried_somewhere_in_the_gap": 6, "sites_by_unpaired_electrons": {"0": 6}, "bonds_of_the_added_Br": {"Zr": {"mean_number": 4.0, "mean_length_angstrom": 2.85}}, "formation_energy_in_r2scan_ev": {"mean": 1.4, "standard_deviation": 0.88, "sites": 6}}, {"charge": "0", "sites_by_where_its_carriers_lie": {"on or beside the defect": 4, "some trapped elsewhere in the film": 2}, "sites_where_it_is_the_lowest_of_the_charges_tried_somewhere_in_the_gap": 3, "sites_by_unpaired_electrons": {"1": 6}, "sites_by_element_with_most_spin": {"Zr": 6}, "the_guests_spin_and_bonds_are_of": "the 4 of these sites with no carrier elsewhere", "spin_on_the_added_Br_where_the_state_has_unpaired_electrons": {"mean": 0.03, "standard_deviation": 0.02, "sites": 4}, "bonds_of_the_added_Br": {"Zr": {"mean_number": 4.0, "mean_length_angstrom": 2.78}}, "formation_energy_in_r2scan_ev": {"mean": 5.05, "standard_deviation": 0.88, "sites": 6}}, {"charge": "−1", "sites_by_where_its_carriers_lie": {"some trapped elsewhere in the film": 3, "on or beside the defect": 3}, "sites_where_it_is_the_lowest_of_the_charges_tried_somewhere_in_the_gap": 6, "sites_by_unpaired_electrons": {"0": 5, "2": 1}, "sites_by_element_with_most_spin": {"Zr": 1}, "the_guests_spin_and_bonds_are_of": "the 3 of these sites with no carrier elsewhere", "bonds_of_the_added_Br": {"Zr": {"mean_number": 4.3, "mean_length_angstrom": 2.8}}, "formation_energy_in_r2scan_ev": {"mean": 8.71, "standard_deviation": 0.88, "sites": 6}}], "film": {"cells": 6, "atoms_in_a_cell": {"O": 72, "Zr": 36}, "atoms_of_all_its_cells_by_number_of_bonds_in_r2scan": {"O": {"2": 12, "3": 262, "4": 156, "5": 2}, "Zr": {"5": 6, "6": 79, "7": 109, "8": 21, "9": 1}}, "density_in_r2scan_rvv10_g_per_cm3": 5.51, "static_dielectric_constant_in_r2scan": 21.55, "electronic_dielectric_constant_in_r2scan": 4.72, "gap_in_hse06_ev": 5.21, "gap_in_r2scan_ev": 4.05, "cells_found_to_trap_one_hole_stably_with_nothing_added_in_hse06": "6 of 6", "level_of_that_hole_above_valence_edge_in_hse06_ev": {"mean": 0.97, "standard_deviation": 0.06, "sites": 6}, "cells_found_to_trap_one_electron_stably_with_nothing_added_in_hse06": "6 of 6", "level_of_that_electron_above_valence_edge_in_hse06_ev": {"mean": 4.61, "standard_deviation": 0.12, "sites": 6}}, "run_times": ["a batch of r²SCAN relaxations in our DFT code, 87 runs (108 atoms): 10 to 542 s each on 16 vCPUs (AMD EPYC).", "a batch of HSE06 relaxations in our DFT code, 34 runs (2 to 108 atoms): 22 to 847 s each on 16 vCPUs (AMD EPYC).", "a batch of HSE06 single points in our DFT code, 4 runs (108 atoms): 35 to 135 s each on 16 vCPUs (AMD EPYC)."]}